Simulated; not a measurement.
{"formula": "CdSe", "space_group": "P6_3mc", "property": "the electronic and static permittivities, Born charges and optical vibrations at Γ", "method": {"name": "the dielectric response, starting from the crystal as relaxed in r²SCAN+rVV10", "program": "our DFT code", "run_in": "r²SCAN+rVV10", "as_run": ["Our DFT code calculated the response to a field by perturbation theory in r²SCAN, and the vibrations at Γ from displacements in r²SCAN+rVV10, for the relaxed crystal."], "by_quantity": ["birefringence: r²SCAN, of the electrons alone, at long wavelengths; in size", "electronic permittivity: r²SCAN", "refractive index: r²SCAN, of the electrons alone, at long wavelengths"], "in_general": "Perturbation theory gives the electronic permittivity and, except in most magnets, the Born charges. Where it can't take the ground state's functional, another stands in. Harmonic vibrations give the ions' part. Against measurements, r²SCAN's electronic permittivity was typically 5% off (HSE06's 2%), at worst 31% high or 66% low, and the top frequency 3%. Across 120 crystals, r²SCAN's static permittivity was typically 4% off below 20, and 21% above. Our DFT code gives the electrons' response and force constants. A repeat uses VASP. Our own scripts take slopes where runs give only forces or Berry phases, impose symmetry and sum rules, find the modes, and apply Gonze and Lee's formulas.", "caveats": ["In our tests r²SCAN's ε∞ was 7% above measurement in GaAs, but 29% in Cu₂O, whose band edge has d states."]}, "notes": ["Our DFT code calculated the response to a field by perturbation theory in r²SCAN, and the vibrations at Γ from displacements in r²SCAN+rVV10, for the relaxed crystal."], "caution": "Some of these results are doubtful; see the notes after them.", "values": {"electronic_permittivity": "6.36 (in r²SCAN)", "static_permittivity": 9.6, "refractive_index": "2.522 (in r²SCAN)", "birefringence": "0.017 (in r²SCAN)", "lowest_optical_vibration_at_Γ_in_cm⁻¹": 32, "highest_vibration_at_Γ_without_the_longitudinal_shift_in_cm⁻¹": 188, "highest_vibration_at_Γ_with_the_longitudinal_shift_in_cm⁻¹": 207}, "structure": {"cell": {"a": 4.317, "c": 7.041}, "sites": [["Cd", "2b", "1/3", "2/3", 0], ["Se", "2b", "1/3", "2/3", 0.3759]], "relaxed_in": "r²SCAN+rVV10", "starting_structure": "a measured one from the Crystallography Open Database"}, "notes_on_the_results": {"notes": ["Electronic permittivity ε∞, with the ions held: 6.33 in the plane of a and b and 6.42 along c, with a mean of 6.36. Well below the gap and above the vibrations, the mean gives a refractive index of 2.522, and the birefringence is 0.017, with the higher index for a field along c. In r²SCAN, whose gaps are usually too narrow, the least direct gap is only 1.09 eV, so the index and the figures that follow from it may be too large. In our tests r²SCAN's ε∞ was 7% above measurement in GaAs, but 29% in Cu₂O, whose band edge has d states.", "Born charges in e, as means over directions: Cd +2.21, Se −2.21. For a shift and a field along c they are +2.27 and −2.27.", "Static permittivity, with the ions free and the cell held: 9.41 in the plane of a and b and 9.94 along c, with a mean of 9.59. Of the 3.23 that the ions add to the mean, 2.05 comes from the vibration at 169 cm⁻¹ (kinetic energy 59% Se and 41% Cd) and 1.17 from that at 165 cm⁻¹ (59% Se and 41% Cd). The polar vibrations' mean frequency, weighted by what each adds and taken over inverse squares, is 168 cm⁻¹.", "Optical vibrations at Γ, without the longitudinal shift, in cm⁻¹: 32 (×2), 123, 165*, 169* (×2), 173 (×2), 188. Those marked * are infrared-active. The lowest one's kinetic energy is 65% Cd and 35% Se, and the highest one's 85% Se and 15% Cd. With the field that a long polar wave brings, the highest frequency in any direction is 207 cm⁻¹, and that vibration's kinetic energy is 59% Se and 41% Cd."], "on_the_method": {"caveats": ["In r²SCAN, whose gaps are usually too narrow, the least direct gap is only 1.09 eV, so the index and the figures that follow from it may be too large."]}}, "run_times": {"this_calculation": ["Our DFT code, r²SCAN+rVV10 finite-difference Γ-point phonons with their ground state (4 atoms, 245 k-points): 2.6 min on 16 vCPUs (Intel Xeon).", "Our DFT code, r²SCAN DFPT permittivity and Born charges with their ground state (4 atoms, 245 k-points, 1,568-point k-mesh for the field's response in a reduced basis): 3.5 min on 4 vCPUs (Intel Xeon).", "Together these used 55 vCPU-minutes."]}}